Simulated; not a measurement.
{"material": "amorphous Ge₃₅As₃₀Se₃₅", "nominal_atomic_percent": {"As": 30.0, "Ge": 35.0, "Se": 35.0}, "how_its_cells_were_made": "A learned potential (a NEP) cooled 6 melts of about 100 atoms (starting temperature 1200 K) at 0.7 K/ps, under 0.3 GPa, and another, PET-MAD, annealed them. VASP, in r²SCAN+rVV10 without spin, then relaxed each glass's atoms and volume at 0 K. The melts were cooled under a load, which was chosen to bring six trial glasses near their measured densities. So fast a quench leaves more disorder than a real glass has, and the composition may really crystallise or unmix.", "cell": "Number 6 of 6. One cell's values scatter about the glass's.", "atoms_in_the_cell": {"As": 30, "Ge": 35, "Se": 35}, "structure": {"method": "A learned potential's quench, last relaxed in r²SCAN+rVV10 by our DFT code.", "cubic_cell_side_angstrom": 13.887, "positions_angstrom": {"As": [[13.62, 11.89, 10.29], [4.1, 4.09, 8.39], [12.24, 10.38, 11.69], [2.96, 13.58, 6.76], [11.09, 13.61, 12.62], [1.24, 0.38, 8.48], [2.96, 13.41, 13.59], [6.87, 9.33, 4.33], [11.7, 4.48, 3.07], [7.97, 4.08, 9.26], [6.31, 4.64, 7.53], [3.12, 2.03, 2.08], [8.2, 13.07, 1.05], [1.77, 10.6, 10.73], [1.35, 2.75, 7.74], [5.81, 10.61, 6.15], [0.84, 12.19, 0.44], [6.55, 2.51, 10.46], [1.99, 10.82, 3.41], [4.07, 7.09, 7.29], [6.79, 5.06, 3.9], [5.08, 9.0, 2.68], [2.77, 0.82, 10.38], [1.04, 1.43, 3.26], [5.65, 12.37, 11.37], [6.47, 7.08, 7.69], [8.12, 0.73, 11.08], [4.94, 12.77, 1.0], [2.93, 8.56, 3.86], [0.11, 7.99, 1.91]], "Ge": [[11.17, 3.8, 5.38], [10.4, 1.5, 3.05], [11.74, 6.96, 2.41], [1.53, 10.11, 13.12], [3.81, 9.14, 6.08], [6.16, 3.69, 12.65], [9.96, 0.98, 9.32], [10.34, 11.8, 11.14], [10.56, 12.47, 0.84], [13.57, 13.34, 12.34], [8.41, 1.22, 13.53], [7.2, 7.11, 5.35], [8.37, 10.25, 11.38], [0.14, 3.78, 2.97], [2.05, 2.86, 0.0], [9.58, 9.34, 6.85], [2.13, 1.72, 5.55], [3.42, 4.03, 3.53], [8.59, 2.26, 7.71], [12.79, 2.78, 7.84], [1.02, 1.68, 11.91], [13.05, 10.31, 1.87], [11.55, 8.61, 10.17], [3.94, 5.37, 10.54], [4.89, 1.59, 8.72], [0.04, 8.31, 7.39], [0.48, 6.08, 8.88], [12.57, 10.38, 4.34], [9.7, 8.44, 3.25], [9.28, 4.83, 0.53], [4.0, 8.42, 9.57], [4.32, 11.33, 2.86], [5.37, 10.92, 13.34], [1.61, 11.84, 5.66], [3.22, 12.5, 11.31]], "Se": [[13.48, 8.22, 5.07], [5.39, 12.45, 4.68], [12.44, 6.44, 10.39], [11.92, 9.62, 8.0], [6.6, 10.76, 9.86], [4.81, 5.76, 2.7], [7.41, 9.69, 13.53], [3.71, 9.19, 13.53], [8.85, 3.24, 5.51], [10.21, 12.54, 8.85], [10.71, 10.1, 0.99], [10.26, 2.59, 0.47], [11.02, 6.39, 0.11], [7.87, 5.34, 12.57], [12.1, 1.63, 5.83], [11.76, 4.92, 7.39], [1.95, 10.11, 7.39], [11.99, 2.0, 9.98], [2.14, 6.99, 10.59], [8.35, 6.07, 2.37], [9.22, 8.2, 10.47], [6.4, 2.23, 0.54], [9.65, 7.14, 5.58], [3.89, 4.54, 12.94], [11.92, 13.61, 2.36], [0.36, 4.4, 0.65], [13.18, 12.19, 5.78], [4.34, 2.68, 5.25], [8.22, 0.38, 3.07], [0.58, 3.75, 10.88], [6.79, 0.81, 7.28], [0.28, 8.07, 13.38], [10.2, 10.61, 4.76], [5.65, 6.98, 10.79], [1.5, 5.12, 4.39]]}}, "density": {"method": "The volume that VASP's r²SCAN+rVV10 gave after the learned potential's quench.", "known_error": "It was about 4% under the measured density in 32 chalcogenide glasses and films.", "g_per_cm3": 4.68}, "thermal_conductivity": {"method": "Calculated by the harmonic theory of Allen and Feldman, in r²SCAN+rVV10 without spin, by our plane-wave PAW DFT code. That relaxed the cell's atoms again at its volume, to 0.003 eV/Å, and found its force constants by perturbation theory, at 300 eV and Γ. They were interpolated to 4×4×4 wavevectors, with the long-ranged forces of the Born charges. A mode's diffusivity sums its couplings to the others by the heat flux, and we gave that sum's delta function a Gaussian's standard deviation of 0.46 meV, which is four spacings of the lower half of the modes. The modes have Bose–Einstein statistics, and the structure is frozen at every temperature. Anharmonicity, the long free paths of sound waves, any electrons' heat and a film's interfaces are left out.", "known_error": "It usually reads low, and it failed its check on changes. For about 35 chalcogenide glasses and films at room temperature, it gave a median of about 0.75 of the measured value, and 0.6 to 1.15 for eight in ten. Most bulk selenides read about 0.7, as did Ge₂Sb₂Te₅, the best-measured film, while one laboratory's films and two Te-rich glasses mostly read high. It followed the changes among bulk Ge–Ga–Se glasses, but among like tellurides it did worse than assuming none. Other temperatures are unchecked, and many such glasses soften or crystallise below 600 K.", "at_300_k_w_per_m_k": 0.178, "along_x_y_and_z_at_300_k_w_per_m_k": [0.205, 0.148, 0.18], "by_temperature_w_per_m_k": {"100 K": 0.157, "150 K": 0.169, "200 K": 0.174, "250 K": 0.176, "300 K": 0.178, "400 K": 0.179, "500 K": 0.18, "600 K": 0.18}}, "dielectric_response": {"method": "Perturbation theory in r²SCAN+rVV10 by our DFT code, on one shifted k-point, with the ions' part from the harmonic modes at Γ. One soft mode can dominate that part in a cell.", "known_error": "These weren't checked against measurements, and defect levels in a quenched cell's gap can inflate them. In 99 chalcogenide cells the electronic constant was a median 6% above that of a method in VASP, and the static one 9%. In this cell, the program warned that the k-points may be too few for this response.", "electronic_dielectric_constant": 11.3, "static_dielectric_constant": 16.8, "mean_born_charges_e": {"As": -0.25, "Ge": 2.05, "Se": -1.84}}, "run_times": ["r²SCAN+rVV10 relaxation, perturbation theory with a field and Allen–Feldman sums in our DFT code (100 atoms): 1,088 s on 16 vCPUs (AMD EPYC)."]}